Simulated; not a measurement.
{"formula": "Cs2CuCl4", "space_group": "Pnma", "property": "relaxed structure and ground state", "method": {"name": "r²SCAN+D4", "program": "dft", "in_general": "The crystal is relaxed with density functional theory in a plane-wave PAW code, using r²SCAN+D4, with spin. That is r²SCAN, a meta-GGA functional, with the D4 correction for dispersion forces. DFT starts from a learned potential's guess (PET-MAD or PET-OMat) where that lies near the starting structure, and from the starting structure too where the guess goes far. A few collinear magnetic orders are tried wherever a moment survives, and the relaxation keeps the starting symmetry unless such an order lowers it. All this is at 0 K, for perfectly ordered crystals, without zero-point energy, spin–orbit coupling or a Hubbard U. D4 adds an attraction between pairs of atoms, whose strength goes by their elements, their numbers of neighbours and their estimated charges, and a term for triples. For many elements the pairs' strength can change abruptly with the number of neighbours, which put steps of up to 40 meV per atom in the energies of their measured crystals as we scaled the cells. Such steps turned up with Be, Na, Mg, K, Ca, Cr, Mn, Fe, Co, Ni, Rb, Sr, Tc, Ru, Pd, In, Sn, Cs, Ba, Eu, Re, Os, Tl and Pb, though seldom with some of them. Smaller ones, of up to about 7 meV per atom, also turned up with some of the other elements, most often Mo and W."}, "notes": ["The dispersion term of r²SCAN+D4 can change abruptly with an atom's number of neighbours. As we scaled measured crystals' cells, this put steps of up to 5 meV per atom in the energies of some with Cs. We didn't check this crystal or its elements' references for such a step. One could make its cell and energy wrong."], "structure": {"cell": {"a": 9.764, "b": 7.571, "c": 12.291}, "sites": [["Cs", "4c", 0.0097, 0.25, 0.1717], ["Cs", "4c", 0.1328, 0.25, 0.6046], ["Cu", "4c", 0.2308, 0.25, 0.9182], ["Cl", "4c", 0.0051, 0.25, 0.8784], ["Cl", "4c", 0.3479, 0.25, 0.0757], ["Cl", "8d", 0.2087, 0.0155, 0.3576]], "relaxed_in": "r²SCAN+D4", "starting_structure": "a measured one from the Crystallography Open Database", "before_relaxation": {"space_group": "Pnma", "cell": {"a": 9.76, "b": 7.609, "c": 12.397}, "sites": [["Cs", "4c", 0.0056, 0.25, 0.1748], ["Cs", "4c", 0.134, 0.25, 0.6032], ["Cu", "4c", 0.2305, 0.25, 0.9181], ["Cl", "4c", 0.0054, 0.25, 0.8812], ["Cl", "4c", 0.343, 0.25, 0.0751], ["Cl", "8d", 0.2063, 0.0112, 0.3556]]}}, "values": {"volume_Å3_per_atom": 32.45, "density_g_per_cm3": 3.44, "formation_energy_eV_per_atom": -1.684, "band_gap_eV": 0.76, "least_direct_gap_eV": 0.76, "magnetic_order": "ferromagnetic", "net_spin_moment_μB_per_formula_unit": 1.0, "largest_atomic_spin_moment_μB": 0.58}, "measured": ["Measured at an unlisted temperature: a = 9.760 Å, b = 7.609 Å and c = 12.397 Å (McGinnety, Journal of the American Chemical Society 94, 8406, 1972; COD 4124510). The relaxed volume is 1.3% smaller. In the measured cell, the relaxed fractional coordinates put every atom within 0.06 Å of its measured place."], "notes_on_the_results": {"notes": ["Relaxed Cs₂CuCl₄: space group Pnma, 28 atoms in the primitive cell, 32.45 Å³ per atom, 3.44 g/cm³", "Neighbours: Cs1 has 9 Cl at 3.45 to 3.84 Å and 1 Cu at 3.79 Å. Cs2 has 11 Cl at 3.56 to 4.01 Å and 2 Cu at 3.94 and 3.97 Å. Cu has 4 Cl (2 at 2.22, 1 at 2.25 and 1 at 2.26 Å) [CuCl₄, with angles of 99, 101, 129 and 133°]. Cl1 has 1 Cu at 2.26 Å and 5 Cs at 3.59 to 3.84 Å. Cl2 has 1 Cu at 2.25 Å and 5 Cs at 3.48 to 3.81 Å. Cl3 has 1 Cu at 2.22 Å and 5 Cs at 3.45 to 4.01 Å.", "DFT ends in this structure both from the starting structure and from a learned potential's guess.", "Formation energy: −1.684 eV per atom, from bcc Cs (space group Im-3m), fcc Cu (space group Fm-3m) and Cl₂ molecules.", "Magnetism: undecided, since the lowest states are too close to rank with confidence. One has opposed spins and no net moment, and the results here are for another, which is ferromagnetic, with a net moment of 1.00 μB per formula unit (μ₀M = 0.051 T). The moments within atomic spheres, whose radii are about 0.4 of each atom's shortest bond and so grow with it, are Cu 0.58, Cl1 0.07, Cl2 0.08, Cl3 0.07 μB.", "No state is clearly lower than this one, of those found from ten collinear starts. On the structure relaxed from parallel spins, rougher runs with fewer k-points give the states these energies in meV per Cu, by the share of Cu–Cu pairs that are opposed: half at 6.22 Å and all at 6.40 Å, −0.7; half at 6.22 Å and half at 6.40 Å, −0.7; half at 6.22 Å and none at 6.40 Å, −0.7; all at 6.22 Å and none at 6.40 Å, −0.4; parallel, 0. With the full k-points, and relaxed only where that promised a gain, the best other state lies 0.7 meV per Cu lower. That is within these runs' error, and here parallel spins are shown. The gap depends on the order: in r²SCAN+D4 and on the same k-points, the other state, with opposed spins and no net moment, has a gap that is 0.19 eV wider. The list leaves out further states, from −0.4 up.", "Band gap (r²SCAN+D4): 0.76 eV, direct, at Γ. Both edges belong to the minority spin."]}, "run_times": {"this_calculation": ["The learned potential PET-MAD, first guess at the structure, which DFT may not use (28 atoms): 10 s on 4 vCPUs (AMD EPYC).", "r²SCAN+D4 single point, 3 runs (28 atoms): from 20 s (18 k-points, light settings) to 56 s (12 k-points, spin-polarised) on 4 vCPUs (AMD EPYC), summing to 2.2 min.", "r²SCAN+D4 single point, 16 runs (spin-polarised): from 10 s (28 atoms, 18 k-points, light settings) to 2.2 min (28 atoms, 64 k-points) on 16 vCPUs, summing to 8.1 min.", "r²SCAN+D4 relaxation, 2 runs (28 atoms, spin-polarised): 15 s (12 k-points, 3 steps) and 49 s (24 k-points, 6 steps) on 16 vCPUs.", "r²SCAN+D4 single point with band energies, 2 runs (28 atoms, 48 k-points, spin-polarised): 21 s (bands at 4 k-points) and 2.7 min (bands at 57 k-points) on 16 vCPUs.", "Together these used 3.4 vCPU-hours."]}}